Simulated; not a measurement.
{"formula": "Mo2C", "space_group": "P-31m", "property": "barrier to an atom's migration", "of": {"atom": "Mo", "mechanism": "vacancy", "path": "the easiest that leads in all three directions"}, "method": {"name": "r²SCAN in a supercell, on paths from nudged elastic bands in the learned potential PET-MAD", "program": "The DFT code, with UPET 0.3.1 and ASE 3.30 for the paths"}, "notes": ["The barrier is the least energy, above the lowest form of one isolated vacancy, at which the hops that were found join into one network in three directions. The energy to make the vacancy, its binding to other defects, and zero-point motion are left out.", "The supercell has 54 atoms and repeats every 9.0 Å, with the crystal's lattice held. The vacancy is neutral, since the crystal is a metal.", "The potential's own figures and the size corrections come from structures that the learned potential PET-MAD relaxed and DFT didn't. The potential was trained on r²SCAN.", "Each energy has its own size correction, for the strain between the defect and its periodic copies, which the potential finds in a cell of 324 atoms.", "The search follows a limited number of forms and hops, and can miss a lower path.", "Fixed settings of the search for hops, unless a run says otherwise: BFGS relaxes the defect's forms to 0.015 eV/Å or for 150 steps, whichever comes first. Each hop is first relaxed halfway along, in up to 5 of the roomiest ways past the atoms in between. Only hops that may bear on a barrier, and a few more, get a band, by one of those ways. Another way gets one only if its middle lies below that band's top, so a lower way can be missed. A band starts with 5 to 9 images between its ends, and has springs of 1 eV/Å² and the improved tangent. FIRE moves it to 0.3 eV/Å or for 25 steps, and then, with its top image climbing and looser limits for the others, to 0.04 eV/Å or for 80 steps. A band that passes a resting place is split there. A top image that hasn't settled is then moved on its own, by BFGS. A hop is given up if its ends relax to other places, if over 0.12 eV/Å is left on its top image, or if an atom jumps over 2.2 Å between images. In a larger cell BFGS relaxes each form and saddle to 0.01 eV/Å or for 110 steps, with a saddle kept from moving along its band. Any band still running 120 minutes into the search is stopped, and so is any relaxation at 180 minutes.", "Fixed settings of DFT's correction of a hop: it takes up to 10 quasi-Newton steps, which start from the potential's force constants and move no atom over 0.2 Å. They end once the next is predicted to change the energy by under 0.02 eV, or 0.06 after the last that is allowed, and that change is added. A saddle whose first forces reach 0.15 eV/Å (rms) is also tested by a step off it, if any step is left."], "structure": {"cell": {"a": 5.214, "c": 4.756}, "sites": [["Mo", "6k", 0.3333, 0, 0.2485], ["C", "1a", 0, 0, 0], ["C", "2d", "1/3", "2/3", 0.5]], "relaxed_in": "r²SCAN", "starting_structure": "a calculated one from the Open Quantum Materials Database"}, "values": {"barrier_in_all_three_directions_eV": 2.6, "hops_calculated_in_DFT": [{"between": "two Mo sites", "length_Å": 2.93, "saddle_above_the_lowest_form_eV": 2.01}, {"between": "two Mo sites", "length_Å": 2.96, "saddle_above_the_lowest_form_eV": 2.25}, {"between": "two Mo sites", "length_Å": 2.93, "direction": "in the ac plane", "saddle_above_the_lowest_form_eV": 2.6}, {"between": "two Mo sites", "length_Å": 3.01, "direction": "along ⟨1 −1 0⟩", "saddle_above_the_lowest_form_eV": 2.74}], "neighbours_of_the_moving_atom": {"at_the_limiting_saddle": "6 C at 2.40 to 2.67 Å and 4 Mo at 2.67 Å", "nearest_other_atom_there": "Mo at 3.32 Å", "nearest_C_there_had_they_not_moved": "2.61 to 2.81 Å", "nearest_C_when_it_is_on_its_lattice_site": "3 at 2.11 Å"}, "size_correction_in_the_barrier_eV": -0.05, "by_the_learned_potential_alone": {"barrier_in_all_three_directions_eV": 2.43, "energies_along_the_limiting_hop_without_size_correction_eV": [0.0, 0.67, 1.8, 2.48, 1.73, 0.66, 0.01], "limiting_hop_bows_by_Å": 0.1}}, "ground_state": {"method": "r²SCAN", "program": "dft", "energy_above_hull_meV_per_atom": 19, "magnetic_order": "none"}, "notes_on_the_results": {"notes": ["On the potential's vacancy and saddle, r²SCAN found forces of 0.20 eV/Å (rms). Relaxing them in r²SCAN moved atoms by up to 0.05 Å. That took 1 step for the vacancy and 1 step for the saddle.", "Of 10 candidate hops, the potential has a finished band for 5. With no correction for the cell's size, it has the limiting hop's top at 2.48 eV. The lowest hop that this calculation left to the potential is one of 3.01 Å along ⟨1 −1 0⟩, with its top at 3.13 eV. Those with no finished band include one of 2.96 Å in the ac plane, whose roughly relaxed middle lies at 5.00 eV.", "The easiest path, which crosses the crystal along c, takes 2.25 eV, by a calculation that rests partly on structures which only the potential relaxed.", "In the supercell the potential has 2.28 eV for the saddle that limits its own easiest path, and on the same structures, with no atom moved, a second potential, PET-OMat, has 2.20 eV.", "The remaining notes are on the crystal's structure and ground state.", "The crystal lies 19 meV per atom above another structure of this formula, one from the Materials Project in space group Pbcn."]}, "run_times": {"this_property": ["The learned potential PET-MAD, relaxations and nudged elastic bands for a vacancy's hops, then single points of the smaller cell in PET-OMat (53 atoms, at least 5 paths, minima and saddles relaxed again with 323 atoms): 2.4 min on 16 vCPUs (AMD EPYC).", "The learned potential PET-MAD, finite-difference Hessian to precondition DFT's steps, 5 runs (53 atoms): 27 to 42 s each on 4 vCPUs, summing to 2.5 min.", "r²SCAN single point, 20 runs (53 atoms, 5×5×5 k-mesh): 47 s to 2.8 min each on 16 vCPUs (AMD EPYC), summing to 41 min.", "Together these used 12 vCPU-hours."]}}